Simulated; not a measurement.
{"formula": "C24H20Cl2N4", "space_group": "P-1", "property": "effective masses", "method": {"name": "r²SCAN+rVV10 without spin–orbit coupling or phonons, as the bare bands' conductivity masses, averaged over each edge's carriers at 300 K", "program": "The DFT code and BoltzTraP2 26.3.1", "known_error": "We have no test on crystals of molecules, whose masses depend strongly on the functional, and whose real carriers often hop as small polarons."}, "notes": ["A carrier's mass is the harmonic mean over directions.", "The distance to the next band is the least at one k-point, among the states within 0.1 eV of the edge.", "Coordinates of k are in the reciprocal axes of the conventional cell.", "The remaining notes are on the crystal's structure and ground state.", "In a crystal of molecules, the gap in r²SCAN+rVV10 was typically 35 to 45% narrower than by G₀W₀ in our tests."], "caution": "Some of these results are doubtful; see the notes after them.", "values": {"electron_mass_mₑ": 2.4, "electron_masses_by_direction_mₑ": {"at 6° from c": 1.1, "at 8° from b": 4.7, "at 8° from the normal to the bc plane": 10}, "electron_density_of_states_mass_mₑ": 4.3, "effective_density_of_conduction_states_at_300_K_per_cm3": 2.3e+20, "conduction_bottom_at": "near k = (0.12, 0, −0.46)", "distance_to_the_next_conduction_band_eV": 0.05, "hole_mass_mₑ": 2.3, "hole_masses_by_direction_mₑ": {"at 7° from a": 0.97, "at 8° from [01−1]": 4.3, "at 27° from b": 20}, "hole_density_of_states_mass_mₑ": 3.2, "effective_density_of_valence_states_at_300_K_per_cm3": 1.5e+20, "valence_top_at": "zone-boundary point k = (0.5, 0.5, 0.5)", "distance_to_the_next_valence_band_eV": 0.04}, "structure": {"cell": {"a": 4.2, "b": 7.043, "c": 16.862, "alpha": 84.42, "beta": 85.28, "gamma": 76.84}, "sites": [["C", "2i", 0.0316, 0.2781, 0.329], ["C", "2i", 0.0251, 0.8941, 0.6995], ["C", "2i", 0.1156, 0.5471, 0.7107], ["C", "2i", 0.1913, 0.8113, 0.0725], ["C", "2i", 0.23, 0.2725, 0.3969], ["C", "2i", 0.3021, 0.5444, 0.7763], ["C", "2i", 0.3409, 0.4421, 0.0933], ["C", "2i", 0.3302, 0.728, 0.8004], ["C", "2i", 0.3628, 0.6259, 0.1168], ["C", "2i", 0.446, 0.4062, 0.4953], ["C", "2i", 0.4583, 0.3696, 0.8187], ["C", "2i", 0.489, 0.2694, 0.1333], ["H", "2i", -0.0106, 0.2161, 0.9653], ["H", "2i", 0.083, 0.4112, 0.691], ["H", "2i", 0.1977, 0.4388, 0.0429], ["H", "2i", 0.0673, 0.9181, 0.1142], ["H", "2i", 0.3649, 0.8774, 0.0334], ["H", "2i", 0.2887, 0.3748, 0.5479], ["H", "2i", 0.3519, 0.127, 0.4222], ["H", "2i", 0.3399, 0.7168, 0.5072], ["H", "2i", 0.4355, 0.2312, 0.7989], ["H", "2i", 0.4651, 0.1292, 0.116], ["N", "2i", 0.1919, 0.9006, 0.7604], ["N", "2i", 0.2575, 0.4282, 0.4255], ["Cl", "2i", 0.1306, 0.88, 0.3516]], "relaxed_in": "r²SCAN+rVV10", "starting_structure": "a measured one from the Crystallography Open Database"}, "ground_state": {"method": "r²SCAN+rVV10", "program": "dft", "energy_above_hull_meV_per_atom": 251, "magnetic_order": "none"}, "notes_on_the_results": {"notes": ["HSE06 puts the conduction bottom at zone-boundary point k = (0, 0, 0.5), so the electrons' masses may differ from these.", "The remaining notes are on the crystal's structure and ground state.", "Its volume ends 8% smaller than in the measured structure from which it began. The calculation leaves out thermal and zero-point expansion."]}, "run_times": {"this_property": ["r²SCAN+rVV10 single point with band energies, 6 runs (50 atoms, 24 k-points): from 6 s (bands at 1 k-point) to 41 s (bands at 320 k-points) on 16 vCPUs, summing to 2.4 min.", "BoltzTraP2, band interpolation and Boltzmann transport (50 atoms, 5 bands, 586 irreducible k-points): 4 s on 4 vCPUs (Intel Xeon).", "Together these used 38 vCPU-minutes."]}}